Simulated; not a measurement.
{"material": "amorphous SiO₂/largely crystalline HfO₂ with an oxide layer of 75% Lu and 25% W", "family": "dipole layers between amorphous silica and largely crystalline hafnia", "design": {"dopant": "W", "codopant": "Lu", "share": 75}, "added_cations_1e14_per_cm2": {"Lu": 5.44, "W": 1.81}, "method": "Learned potentials made this structure. NEP89 quenched the two films, and PET-MAD relaxed them, and then, with every mass set to 25 u, melted the middle of the stack at 5000 K, held it at 3200 K for 4.5 ps, cooled it to 1400 K in 9 ps and then to 100 K, and relaxed it. r²SCAN at 500 eV (PAW, Γ point, dipole correction) then relaxed it for up to 12 steps, towards 0.12 eV/Å. Atoms tagged 0 stayed where the potentials put them, and those tagged 2 moved as one body. The undoped stacks' and crystalline oxides' values were calculated beforehand in the DFT code, with the same PAW files. A threshold shift is the vacuum step of a blank, which is the same stack with a layer of HfO₂, less this stack's.", "check_against_measurements": "This method missed its check: for six elements, differences between mean shifts were 0.32 V off, where 0.25 was allowed and predicting no change gives 0.44. That supports a large change's direction, and not its size. The other quantities are unchecked. No measured shift was compared for Lu. No measured shift was compared for W.", "limits": "There is no silicon channel, gate metal or fixed charge, and the layer was put at the interface by hand. The potentials have no explicit long-range electrostatics. PET-MAD's energies favour large dipoles more than r²SCAN's do, so it probably exaggerates differences between layers. The slab's free faces can set its gap. The melt's height is fixed by an assumed volume for each oxide, which the added thickness mostly repeats.", "note": "This is one small glass. Its step scatters from glass to glass by 0.6 to 1.2 V, depending on the layer, so only the mean of many is a prediction. A state's shares are as the DFT code divides it among the atoms, and another division would give other shares.", "zero_of_the_shifts": "The blank only adds HfO₂ to HfO₂, which should shift nothing, yet its vacuum step lies 0.26 ± 0.05 V from that of the stack with no layer, for an unknown cause. So the zero of these shifts is unsure by about that much, and those from the blank were mostly more negative than the measured ones. This layer's mean shift is negative from the blank and positive from the stack with no layer, so the calculation doesn't show which way it moves a threshold.", "threshold_shift_of_all_cells_V": {"mean": -0.104, "standard_error": 0.07, "cells": 127, "mean_from_the_stack_with_no_layer": 0.164}, "r2SCAN": {"vacuum_step_hafnia_less_silica_eV": -2.592, "slab_gap_eV": 2.974, "highest_filled_state_shares": {"O": 0.91, "Si": 0.03, "Hf": 0.01, "W": 0.0, "Lu": 0.04}, "lowest_empty_state_shares": {"O": 0.38, "Si": 0.0, "Hf": 0.11, "W": 0.5, "Lu": 0.01}, "threshold_shift_V": 0.665, "largest_force_left_eV_per_angstrom": 0.064, "dopants": {"Lu": {"effective_coordination_number": 5.25, "oxygen_bond_angstrom": 2.203, "share_of_its_oxygens_on_Si": 0.36, "share_of_its_oxygens_on_Hf": 0.57}, "W": {"effective_coordination_number": 4.71, "oxygen_bond_angstrom": 1.855, "share_of_its_oxygens_on_Si": 0.18, "share_of_its_oxygens_on_Hf": 0.73}}, "Si_O_Si_bridges": 42, "oxygens_on_one_Si": 12, "O_O_bonds": 0}, "structure_from_the_learned_potentials": {"cell_angstrom": [10.5, 10.5, 29.0], "elements": "O O O O Si O O Si Si Si O O Si O O O O Si Si O O O O O Si Si O Si O O O O O Si Si Si O Si Si Si Si O O O O O O Si O O O O O O O O O O Si Si Si O O Si O O Si O O O Si O O O O O Hf O O Hf O O O O Hf O O O O O O O Hf O Hf O Hf O O Hf O O Hf Hf Hf Hf O Hf Hf O O Hf O O Hf O O O O O O Hf Hf O Hf O O O O O Hf Hf Hf O O Hf O Hf O O Hf O O O O O W O O Lu O O O O Lu O Lu O O Lu W O O O O Lu Lu", "tags": "10110100000110001001000101100101011111111000110110010101111011101001000121111222212212211111221112221112111221121212212121112112121222221221122211111111111111111111111", "positions_angstrom": [[1.962, 6.351, 10.557], [8.428, 9.501, 7.273], [1.239, 2.383, 9.449], [9.339, 4.595, 12.547], [6.46, 1.243, 5.796], [8.123, 3.901, 10.285], [7.334, 5.438, 5.513], [0.918, 10.482, 6.311], [5.293, 10.36, 8.041], [8.407, 6.592, 5.972], [3.147, 2.494, 5.879], [5.972, 4.752, 12.228], [7.507, 7.853, 11.058], [2.041, 4.934, 5.85], [6.105, 4.55, 7.763], [6.341, 0.931, 7.389], [5.237, 0.071, 9.629], [0.314, 2.493, 8.123], [7.405, 8.448, 7.968], [0.886, 9.07, 12.255], [0.814, 1.424, 7.033], [8.409, 8.034, 5.141], [5.873, 8.886, 7.58], [4.82, 5.284, 9.932], [0.693, 5.272, 6.717], [5.692, 1.468, 10.365], [8.857, 7.796, 14.732], [3.574, 0.929, 5.925], [9.287, 2.164, 8.516], [5.132, 2.694, 9.444], [3.861, 0.274, 7.4], [3.534, 9.544, 12.326], [2.281, 0.068, 5.412], [0.837, 9.268, 9.128], [2.358, 5.665, 11.977], [9.012, 5.038, 11.038], [8.891, 4.468, 16.02], [0.743, 6.4, 9.503], [8.58, 2.371, 10.0], [5.944, 4.344, 13.82], [2.171, 9.724, 11.558], [7.872, 6.982, 7.464], [10.147, 10.115, 5.362], [5.003, 0.852, 5.126], [8.031, 8.743, 12.348], [0.084, 7.885, 9.499], [0.218, 3.897, 7.382], [7.614, 8.604, 13.97], [2.246, 9.337, 9.952], [9.927, 5.966, 5.946], [1.153, 6.205, 7.945], [5.974, 7.32, 11.214], [7.592, 0.254, 5.136], [8.354, 6.493, 11.071], [3.555, 4.084, 7.89], [7.318, 1.432, 10.246], [3.879, 6.355, 12.199], [5.096, 1.624, 11.812], [0.598, 1.341, 10.534], [6.264, 4.364, 6.131], [5.227, 5.901, 11.359], [0.033, 0.034, 9.747], [10.269, 5.226, 10.02], [4.898, 4.13, 8.804], [9.757, 2.029, 11.132], [6.743, 2.852, 5.682], [3.355, 4.049, 6.264], [2.52, 4.09, 11.963], [0.94, 9.397, 7.514], [4.732, 4.597, 5.576], [8.635, 9.6, 5.664], [7.596, 8.555, 9.594], [4.458, 9.542, 22.058], [4.228, 6.27, 17.706], [7.497, 6.18, 17.749], [8.855, 4.535, 20.202], [7.482, 2.912, 16.423], [7.227, 0.795, 23.818], [1.929, 9.54, 21.852], [0.687, 2.542, 23.44], [7.227, 7.798, 23.83], [8.919, 1.852, 15.145], [7.227, 4.291, 23.824], [4.784, 4.296, 23.866], [2.265, 0.038, 15.601], [4.784, 7.79, 23.869], [4.462, 2.544, 22.053], [2.331, 8.665, 14.856], [3.397, 0.659, 20.231], [2.712, 4.564, 20.052], [8.792, 0.695, 20.196], [8.631, 7.702, 20.229], [5.932, 2.543, 23.447], [9.706, 9.541, 22.061], [9.06, 0.078, 16.309], [6.094, 0.502, 19.926], [5.798, 2.49, 19.846], [4.785, 0.794, 23.869], [7.178, 6.051, 21.869], [5.931, 9.542, 23.45], [7.231, 3.453, 14.259], [6.229, 8.123, 19.544], [9.391, 3.63, 14.286], [0.682, 6.043, 23.443], [4.636, 9.57, 19.763], [7.886, 9.476, 19.367], [2.492, 4.216, 16.583], [3.344, 7.792, 22.338], [5.926, 6.043, 23.45], [4.384, 2.756, 18.588], [9.205, 8.935, 17.77], [8.591, 7.794, 22.351], [0.739, 6.514, 15.852], [7.177, 9.544, 21.865], [5.798, 6.085, 16.508], [4.461, 6.044, 22.05], [10.039, 4.296, 23.871], [2.743, 1.591, 14.574], [1.98, 7.796, 23.816], [2.503, 1.172, 17.252], [9.707, 6.046, 22.057], [9.16, 2.458, 19.357], [7.388, 6.177, 19.729], [7.244, 10.354, 17.636], [3.347, 4.294, 22.335], [0.19, 6.19, 18.644], [4.405, 10.062, 15.249], [1.934, 2.545, 21.852], [5.849, 4.068, 16.644], [1.98, 4.289, 23.809], [0.56, 5.137, 20.11], [3.349, 0.793, 22.335], [8.595, 4.294, 22.35], [10.04, 0.794, 23.869], [9.71, 2.546, 22.057], [0.686, 9.54, 23.442], [5.755, 4.903, 19.916], [8.597, 0.794, 22.347], [1.98, 0.79, 23.806], [0.511, 3.255, 19.364], [4.072, 5.954, 19.562], [1.931, 6.049, 21.856], [10.038, 7.791, 23.874], [7.182, 2.548, 21.863], [9.279, 1.701, 17.575], [3.571, 7.804, 20.206], [1.921, 5.29, 15.269], [7.297, 2.899, 18.647], [6.002, 1.455, 16.183], [4.062, 8.076, 13.706], [0.263, 10.086, 15.471], [4.581, 3.51, 14.168], [6.102, 8.159, 16.456], [1.799, 0.93, 11.565], [0.48, 8.096, 13.998], [6.073, 5.752, 14.606], [4.103, 2.663, 16.18], [0.911, 3.974, 14.448], [3.484, 6.125, 14.992], [2.431, 2.186, 19.096], [5.801, 9.94, 16.391], [1.526, 6.267, 13.26], [7.531, 9.936, 15.035], [6.091, 8.212, 13.875], [4.62, 9.886, 17.815], [9.415, 6.892, 16.968], [3.378, 2.329, 12.688]]}, "structure_after_r2SCAN": {"cell_angstrom": [10.5, 10.5, 29.0], "elements": "O O O O Si O O Si Si Si O O Si O O O O Si Si O O O O O Si Si O Si O O O O O Si Si Si O Si Si Si Si O O O O O O Si O O O O O O O O O O Si Si Si O O Si O O Si O O O Si O O O O O Hf O O Hf O O O O Hf O O O O O O O Hf O Hf O Hf O O Hf O O Hf Hf Hf Hf O Hf Hf O O Hf O O Hf O O O O O O Hf Hf O Hf O O O O O Hf Hf Hf O O Hf O Hf O O Hf O O O O O W O O Lu O O O O Lu O Lu O O Lu W O O O O Lu Lu", "tags": "10110100000110001001000101100101011111111000110110010101111011101001000121111222212212211111221112221112111221121212212121112112121222221221122211111111111111111111111", "positions_angstrom": [[1.97, 6.389, 10.547], [8.428, 9.501, 7.273], [1.231, 2.36, 9.453], [9.335, 4.591, 12.513], [6.46, 1.243, 5.796], [8.129, 3.904, 10.248], [7.334, 5.438, 5.513], [0.918, 10.482, 6.311], [5.293, 10.36, 8.041], [8.407, 6.592, 5.972], [3.147, 2.494, 5.879], [5.984, 4.665, 12.076], [7.529, 7.836, 11.008], [2.041, 4.934, 5.85], [6.105, 4.55, 7.763], [6.341, 0.931, 7.389], [5.233, 0.076, 9.627], [0.314, 2.493, 8.123], [7.405, 8.448, 7.968], [0.894, 9.003, 12.215], [0.814, 1.424, 7.033], [8.409, 8.034, 5.141], [5.873, 8.886, 7.58], [4.77, 5.327, 9.87], [0.693, 5.272, 6.717], [5.708, 1.458, 10.364], [8.788, 7.699, 14.66], [3.574, 0.929, 5.925], [9.287, 2.164, 8.516], [5.135, 2.714, 9.49], [3.861, 0.274, 7.4], [3.518, 9.527, 12.268], [2.281, 0.068, 5.412], [0.806, 9.253, 9.111], [2.407, 5.637, 11.908], [9.028, 5.029, 10.997], [8.852, 4.402, 15.897], [0.744, 6.399, 9.493], [8.576, 2.37, 9.987], [5.947, 4.249, 13.659], [2.152, 9.694, 11.506], [7.872, 6.982, 7.464], [10.147, 10.115, 5.362], [5.003, 0.852, 5.126], [8.028, 8.726, 12.302], [0.059, 7.871, 9.497], [0.218, 3.897, 7.382], [7.56, 8.524, 13.882], [2.23, 9.324, 9.909], [9.927, 5.966, 5.946], [1.153, 6.205, 7.945], [6.007, 7.284, 11.148], [7.592, 0.254, 5.136], [8.393, 6.491, 11.031], [3.555, 4.084, 7.89], [7.328, 1.423, 10.242], [3.921, 6.308, 12.164], [5.139, 1.574, 11.828], [0.568, 1.318, 10.516], [6.264, 4.364, 6.131], [5.251, 5.879, 11.291], [-0.002, 0.008, 9.749], [10.31, 5.196, 10.017], [4.898, 4.13, 8.804], [9.745, 2.024, 11.136], [6.743, 2.852, 5.682], [3.355, 4.049, 6.264], [2.519, 4.065, 11.867], [0.94, 9.397, 7.514], [4.732, 4.597, 5.576], [8.635, 9.6, 5.664], [7.619, 8.576, 9.58], [4.274, 9.4, 21.876], [4.092, 6.18, 17.631], [7.308, 6.059, 17.556], [8.692, 4.399, 20.03], [7.369, 2.854, 16.249], [7.043, 0.653, 23.636], [1.745, 9.398, 21.67], [0.503, 2.4, 23.258], [7.043, 7.656, 23.648], [8.896, 1.758, 15.034], [7.043, 4.149, 23.642], [4.6, 4.154, 23.684], [2.183, -0.014, 15.461], [4.599, 7.648, 23.687], [4.278, 2.402, 21.871], [2.282, 8.576, 14.827], [3.214, 0.514, 20.058], [2.561, 4.398, 19.899], [8.646, 0.541, 20.032], [8.481, 7.534, 20.066], [5.748, 2.4, 23.265], [9.521, 9.399, 21.879], [8.994, -0.024, 16.159], [5.922, 0.388, 19.776], [5.674, 2.377, 19.659], [4.601, 0.652, 23.687], [6.994, 5.909, 21.687], [5.746, 9.4, 23.268], [7.209, 3.328, 14.123], [6.095, 8.008, 19.356], [9.384, 3.531, 14.184], [0.498, 5.9, 23.261], [4.492, 9.447, 19.583], [7.782, 9.314, 19.172], [2.468, 4.156, 16.458], [3.16, 7.65, 22.156], [5.742, 5.901, 23.268], [4.256, 2.627, 18.406], [9.064, 8.775, 17.601], [8.407, 7.652, 22.169], [0.72, 6.424, 15.775], [6.993, 9.402, 21.683], [5.544, 6.016, 16.261], [4.277, 5.902, 21.868], [9.855, 4.154, 23.689], [2.694, 1.558, 14.466], [1.796, 7.653, 23.634], [2.369, 1.074, 17.11], [9.523, 5.904, 21.875], [9.023, 2.307, 19.2], [7.212, 6.046, 19.51], [7.137, 10.269, 17.496], [3.163, 4.151, 22.153], [-0.004, 6.024, 18.458], [4.343, 10.015, 15.074], [1.75, 2.403, 21.67], [5.747, 4.002, 16.484], [1.796, 4.147, 23.627], [0.364, 5.006, 19.928], [3.165, 0.65, 22.153], [8.411, 4.152, 22.168], [9.856, 0.652, 23.687], [9.526, 2.404, 21.875], [0.501, 9.398, 23.26], [5.604, 4.749, 19.773], [8.413, 0.652, 22.165], [1.796, 0.648, 23.624], [0.356, 3.124, 19.208], [3.917, 5.809, 19.446], [1.747, 5.907, 21.674], [9.854, 7.648, 23.692], [6.998, 2.406, 21.681], [9.223, 1.531, 17.461], [3.421, 7.678, 20.053], [1.931, 5.258, 15.157], [7.181, 2.775, 18.47], [5.935, 1.374, 16.038], [4.006, 8.048, 13.642], [0.19, 9.992, 15.294], [4.556, 3.47, 14.038], [5.986, 8.074, 16.326], [1.763, 0.884, 11.548], [0.442, 8.054, 13.954], [6.142, 5.642, 14.442], [4.035, 2.577, 16.04], [0.892, 3.947, 14.372], [3.577, 6.091, 15.024], [2.294, 2.087, 18.947], [5.712, 9.863, 16.247], [1.626, 6.224, 13.243], [7.459, 9.866, 14.906], [6.05, 8.103, 13.783], [4.499, 9.811, 17.642], [9.227, 6.69, 16.727], [3.368, 2.282, 12.582]]}, "run_times": ["melt and quench of 2 cells with the learned potential PET-MAD, 64 runs (167 atoms): 3,317 to 6,830 s each on 4 vCPUs (AMD EPYC).", "r²SCAN relaxation, 128 runs (167 atoms): 148 to 882 s each on 16 vCPUs (AMD EPYC, Intel Xeon).", "HSE06 single point, 4 runs (167 atoms): 535 to 853 s each on 16 vCPUs (AMD EPYC, Intel Xeon)."]}